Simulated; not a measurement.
{"step": "SiCl3F* → SiCl2F* + Cl*", "face": "CoSi(100)", "about": "Part of a network of reactions for the thermal atomic layer deposition of CoSi on itself. The slab was cut from the crystal at rev-vdW-DF2's lattice (a = 4.419 Å), and is 7.5 Å thick, with its lowest 50% of atoms held and Co and Si outermost. In rev-vdW-DF2 it had the lowest surface energy, by only 1 to 3%, of 29 endings of 6 low-index faces that aren't polar, each in its smallest cell, at chemical potentials midway between those of the film's equilibria with its two neighbouring solids. In rev-vdW-DF2's tests of this slab with Cl, CO and an adatom, a finer k-mesh than the energies' moved an energy of adsorption by up to 0.008 eV (0.5%), a wider cell (where the site was the same) by 0.005 eV (0.3%), and more held layers by 0.01 eV (0.7%), where the percentages are of those energies' mean size. The clean slab has no moment in rev-vdW-DF2, but r²SCAN+rVV10 has a magnetic state that is 20 meV an atom lower, which isn't used.", "method": "Plane-wave PAW DFT in our DFT code. rev-vdW-DF2 made the structures and vibrations, from starts that learned potentials proposed, and r²SCAN+rVV10, optB88-vdW and RPBE are single points on those structures. optB88-vdW is close kin to rev-vdW-DF2, so their agreement shows little, and RPBE has no dispersion, so it binds large fragments too weakly. A star marks what is adsorbed. Each fragment is alone in its cell on a clean face, where a film that grows is crowded and rough. Energies are electronic, with no zero-point energy unless they say so. The slab is Co48Si48, with its lowest 48 atoms held, in a cell of 1.17 nm² by 25 Å, with a dipole correction. Its k-mesh is 2×2 shifted for structures and 3×3 for energies, which are extrapolated from a Gaussian smearing of 0.2 eV. Each energy had a search for lower electronic states. rev-vdW-DF2's also tested for a magnet, and the other methods have spin only where it found one. Wavenumbers are with the slab held still, so by the reduced mass the stretch of a bond to one of its atoms is too low, by up to about half where that atom is much the lighter. Reactants and products are each at their lowest found, and apart, from runs that aren't among those timed here. For a metal complex that any cycle doses, a whole silane, H2, O2, O3 and N2O, that is only among the forms in which it lands from the gas. Free molecules and solids were relaxed in rev-vdW-DF2 too, in cells and meshes of their own, and each method has one cutoff for them and the slab. Atoms count as bonded within 1.22 times the sum of their covalent radii plus 0.1 Å, and hollows of different stacking aren't told apart.", "search": "The learned potential PET-MAD began 18 scans and 40 guesses with the bonds half made, and refined the lowest, which it also tried at 24 other places. Another learned potential climbed from 32 copies of the lowest tops. DFT tried 3 of the lowest paths, and a lower one may exist. Moves between sites and conformers are taken to be faster than the step. One calculator jumped between all these structures, which is the likely cause of any warning on its trajectory's energy.", "known_errors": ["Against 15 barriers of small molecules on Ru, Rh, Ir and NiAl, derived from measurements (three are those of functionals that match molecular beams, one of them RPBE), the mean absolute error was 0.41 eV (46% of the mean size) in rev-vdW-DF2, 0.50 (55%) in r²SCAN+rVV10, 0.35 (39%) in optB88-vdW and 0.16 (18%) in RPBE. On average rev-vdW-DF2 put the 7 from the gas 0.56 eV (77%) too low, the 5 splittings on the surface 0.29 eV (31%) too low and the 3 recombinations 0.28 eV (22%) too high. In rev-vdW-DF2, 29 differences between them of over 0.2 eV (0.87 on average) were 58% off, and 86% had the right sign. So rev-vdW-DF2 missed our pass mark (0.2 eV and 25%, with differences under 50% off and 85% right in sign). RPBE met it. Trends between faces are barely tested. No measured case had a halogen, a precursor or a large ligand, or was on Mo or a silicide.", "A random 162 steps were searched again on PET-MAD alone, about three times as hard and from another seed. In rev-vdW-DF2 its top was over 0.1 eV lower (about 14% of a typical barrier) in 24, and that much higher in 11. Only 10 of the lower ones were converged saddles that lead to the products, and those were at most 0.5 eV lower.", "As a test of the program alone, VASP made r²SCAN+rVV10 single points on the same structures for 1099 steps of smaller fragments without spin. Its barriers differed from our DFT code's by a mean 0.004 eV (0.6% of their mean size), and by at most 0.03."], "outcome": "The top is a saddle that was converged on DFT's forces, with a negative curvature along its mode. DFT relaxations from its two sides gave the structures before and after it. Those could stop at 0.05 eV/Å, so either may be a shelf and no true minimum. It's the highest point of a path of several stages, not all of which DFT followed. The reactants are still whole on both sides of this saddle, so it only changes how they're bound. A further search went on from there towards the products, and its top lies 0.82 eV lower in rev-vdW-DF2.", "top_above_the_reactants_eV": {"rev-vdW-DF2": 0.31, "r²SCAN+rVV10": 0.34, "optB88-vdW": 0.36, "RPBE": 0.56, "range": "0.25 eV, 64% of their mean size (0.05 eV without RPBE)"}, "top_above_the_free_molecule_eV": {"rev-vdW-DF2": -0.28, "r²SCAN+rVV10": -0.37, "optB88-vdW": -0.31, "RPBE": 0.83, "range": "1.20 eV, 268% of their mean size (0.09 eV without RPBE)", "signs": "differ, but only by RPBE's"}, "reaction_energy_eV": {"rev-vdW-DF2": -1.16, "r²SCAN+rVV10": -1.15, "optB88-vdW": -1.1, "RPBE": -0.96, "range": "0.20 eV, 18% of their mean size (0.06 eV without RPBE)", "signs": "agree"}, "rates": {"about": "By transition-state theory, at kT/h over the highest in free energy of the top and the two sides, with no tunnelling, diffusion or count of equivalent paths. Where two fragments meet, a constant is per site, and is to be multiplied by both coverages. The adsorbate's atoms vibrate harmonically on a rigid slab, with imaginary modes and those under 50 cm⁻¹ raised to that, which understates the entropy of what is loosely bound.", "°C": [200, 300, 400], "forward": {"rev-vdW-DF2_zero_point_change_to_the_top_eV": -0.02, "rev-vdW-DF2_prefactor_over_the_top_at_300_°C_per_s": "1.2e+12", "log10_rate_constant_per_s": {"rev-vdW-DF2": [8.9, 9.5, 9.9], "r²SCAN+rVV10": [8.7, 9.3, 9.7], "optB88-vdW": [8.4, 9.1, 9.5], "RPBE": [6.3, 7.3, 8.0], "range": [2.6, 2.2, 1.9], "range_without_RPBE": [0.5, 0.4, 0.4]}}, "backward": {"rev-vdW-DF2_zero_point_change_to_the_top_eV": 0.01, "rev-vdW-DF2_prefactor_over_the_top_at_300_°C_per_s": "2.7e+12", "log10_rate_constant_per_s": {"rev-vdW-DF2": [-3.4, -0.7, 1.3], "r²SCAN+rVV10": [-3.5, -0.7, 1.2], "optB88-vdW": [-3.3, -0.6, 1.4], "RPBE": [-3.9, -1.0, 1.0], "range": [0.6, 0.4, 0.4], "range_without_RPBE": [0.2, 0.1, 0.2]}}, "from_the_gas": {"about": "Of an ideal gas that is trapped at every collision, and then either leaves or takes this step, on 15 sites a nm².", "collisions_per_site_and_s_at_10_Pa": [6500.0, 5900.0, 5500.0], "log10_chance_per_collision": {"rev-vdW-DF2": [-1.8, -2.1, -2.4], "r²SCAN+rVV10": [-1.0, -1.4, -1.7], "optB88-vdW": [-1.5, -1.9, -2.1], "RPBE": [-13.7, -11.9, -10.7], "range": [12.7, 10.5, 9.0], "range_without_RPBE": [0.8, 0.7, 0.7]}}}, "in_rev-vdW-DF2": {"apart": {"SiCl3F*": "Cl to 1 Co", "Cl*": "Cl to 1 Co and 1 Si", "SiCl2F*": "Si to 1 Co; Cl to 1 Co"}, "along_the_path": {"before": {"eV_against_the_top_on_the_structures_mesh": -0.32, "parting_Si2–Cl5_Å": 2.02, "bonded": "Cl to 1 Co"}, "top": {"eV_against_the_top_on_the_structures_mesh": 0.0, "parting_Si2–Cl5_Å": 2.14, "bonded": "Cl to 1 Co (×2)"}, "after": {"eV_against_the_top_on_the_structures_mesh": -0.8, "parting_Si2–Cl5_Å": 2.34, "bonded": "Si to 1 Co; Cl to 1 Co (×2)"}}, "at_the_top": {"bonds_to_the_slab_Å": {"Cl4–Co(s)": [2.37], "Cl5–Co(s)": [2.37]}, "own_bonds_Å": {"F1–Si2": 1.6, "Si2–Cl3": 2.04, "Si2–Cl4": 2.11, "Si2–Cl5": 2.14}, "bader_charge_e": -0.19, "bader_charges_e": {"F1": -0.84, "Si2": 2.73, "Cl3": -0.72, "Cl4": -0.69, "Cl5": -0.68}, "work_function_eV": {"clean": 4.79, "with_it": 4.84}, "d_band_centre_of_the_bonded_atoms_when_clean_eV": -1.05, "largest_move_of_a_slab_atom_Å": 0.2, "wavenumbers_cm-1": "115i 44 47 65 71 132 143 161 182 253 294 318 486 544 842", "structure_Å": "F1 0.00 0.00 4.30; Si2 0.50 -0.36 2.83; Cl3 1.90 -1.83 3.07; Cl4 1.44 1.48 2.42; Cl5 -1.36 -1.25 2.24; Co(s) 1.19 1.05 0.10; Co(s) -1.86 -1.97 0.04"}}, "notes": ["SiCl3F* is taken as it lands from the gas, with no full bond from its Si to the slab. A form with one may be much lower, and may be the one in which it lands on another face.", "In RPBE the reactant lies above the free molecule at this structure, so that method's rates here mean little."], "run_times": ["a search for a fragment's poses with the learned potential PET-MAD (101 atoms): 615 s on 16 vCPUs (AMD EPYC).", "a search for a step's saddles with the learned potential PET-MAD, 2 runs (101 atoms): 1,353 to 2,933 s each on 16 vCPUs (Intel Xeon).", "rev-vdW-DF2 search for a saddle and its ends in our DFT code, with the learned potential PET-MAD choosing the steps, 3 runs (101 atoms): 689 to 1,609 s each on 16 vCPUs (AMD EPYC, Intel Xeon).", "rev-vdW-DF2 relaxation of a slab in our DFT code (96 atoms): 26 s on 16 vCPUs (AMD EPYC).", "rev-vdW-DF2 single point on a slab in our DFT code, with a search for lower electronic states, 3 runs (96 to 101 atoms): 18 to 1,048 s each on 16 vCPUs (AMD EPYC, Intel Xeon).", "r²SCAN+rVV10 single point on a slab in our DFT code, with a search for lower electronic states, 2 runs (96 to 101 atoms): 143 to 173 s each on 16 vCPUs (AMD EPYC).", "optB88-vdW single point on a slab in our DFT code, with a search for lower electronic states, 2 runs (96 to 101 atoms): 42 to 98 s each on 16 vCPUs (AMD EPYC, Intel Xeon).", "RPBE single point on a slab in our DFT code, with a search for lower electronic states, 2 runs (96 to 101 atoms): 36 to 47 s each on 16 vCPUs (AMD EPYC).", "searches for saddles and their ends with a learned potential, and not DFT (101 atoms): 37 s on one shared H100.", "rev-vdW-DF2 force constants of an adsorbate by finite differences in our DFT code (101 atoms): 433 s on 16 vCPUs (AMD EPYC)."]}